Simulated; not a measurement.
{"material": "β-Al₁.₂₅In₀.₂₅Ga₀.₅O₃/β-AlGaO₃ on β-AlGaO₃(−201)", "family": "junctions of β-Ga₂O₃'s alloys", "design": {"substrate": "beta-AlGaO3", "face": "-201", "first": "beta-Al1.25In0.25Ga0.5O3", "second": "beta-AlGaO3"}, "junction": "β-Al₁.₂₅In₀.₂₅Ga₀.₅O₃/β-AlGaO₃ on β-AlGaO₃(−201)", "structure": "β-gallia", "substrate": "β-AlGaO₃", "face": "(−201)", "method": {"program": "dft", "version": "0.2.0 for most permittivities and relaxations of superlattices", "settings": "PAW at 520 eV. Each layer is relaxed in r²SCAN as a strained bulk crystal. Its band edges are those of a dielectric-dependent hybrid, which is PBE0 with its share of exact exchange set once to the inverse of the layer's electronic permittivity in r²SCAN. r²SCAN adds the shifts from a finer k-mesh and from spin–orbit coupling. The potentials at the atoms of an r²SCAN superlattice line up the two layers, whose middles are held while the interfaces relax, and the barriers are the mean of its two interfaces'."}, "check_against_measurements": {"summary": "The barrier for electrons was compared with 10 measured junctions of β-(Al,Ga)₂O₃ on β-Ga₂O₃ (Bhuiyan et al., 2020, 2021 and 2023; Wakabayashi et al., 2018), each a valence offset from photoemission plus measured gaps, with up to 52% Al, which was rounded to eighths. Its mean error was 0.07 eV in a value and 0.12 eV in a change between two junctions, but nine of the ten come from one laboratory and are uncertain by 0.15 to 0.2 eV, and four are on (100), which isn't offered here since its calculated value depends by up to 0.2 eV on where the alloy's cell is cut. The barrier for holes, on which the type of alignment rests, failed its check, and the face's effect, alloys with In or more Al, other substrates and the gaps are unchecked.", "properties": {"barrier for electrons": {"bar": "met", "least_change_taken_as_resolved": "0.2 eV"}}, "failed": {"barrier for holes": "an error in a change of 0.133 eV, against a bar of 0.06 and 0.125 for predicting no change"}}, "warnings": "An alloy is one small ordered cell, the interfaces are undoped, and the atoms don't vibrate. Whether a layer could be grown, or would relax its strain, separate or take another structure, is untested.", "definitions": "The barrier for electrons is the second layer's conduction edge less the first's, and that for holes is the first's valence edge less the second's. Of the four methods, the last is the result, and the only one that the check against measurements speaks of. The substrate only sets the lattice in the plane. Strain is positive under tension, against a lattice that in an alloy is interpolated linearly between calculated ones.", "barriers_from_the_first_layer_into_the_second_eV": {"r²SCAN": {"electrons": 0.081, "holes": 0.189}, "HSE06": {"electrons": 0.119, "holes": 0.182}, "dielectric-dependent hybrid": {"electrons": 0.117, "holes": 0.151}, "that hybrid with spin–orbit coupling": {"electrons": 0.117, "holes": 0.151}}, "calculated_alignment": "straddling (type I)", "layers": [{"material": "β-Al₁.₂₅In₀.₂₅Ga₀.₅O₃", "is_an_ordered_model_of_an_alloy": true, "strains_along_the_cell_vectors_in_the_plane_percent": [-1.29, -1.03], "principal_strains_in_the_plane_percent": [-1.29, -1.03], "strain_along_the_growth_percent": 0.97, "mean_bonds_A": {"In–O": 2.118, "Al–O": 1.939, "Al–O in tetrahedra": 1.777, "Ga–O in tetrahedra": 1.831}, "electronic_permittivity_r2scan": 3.3, "share_of_exact_exchange": 0.303, "orbitals_of_the_edges_r2scan": {"valence": {"O 2p": 0.977, "Al 3p": 0.012}, "conduction": {"O 2s": 0.277, "O 2p": 0.119, "In 5s": 0.177, "In 5p": 0.009, "Al 3s": 0.147, "Al 3p": 0.015, "Ga 4s": 0.251}}, "gap_eV": {"r²SCAN": 3.68, "HSE06": 4.782, "dielectric-dependent hybrid": 6.067, "that hybrid with spin–orbit coupling": 6.067}, "structure_before_relaxing_A": {"symbols": ["O", "O", "O", "O", "O", "O", "O", "O", "O", "O", "O", "O", "In", "Al", "Al", "Al", "Al", "Ga", "Al", "Ga"], "cell": [[14.462054, 0.0, 0.0], [0.0, 2.974, 0.0], [3.415919, 0.0, 4.666798]], "positions": [[3.24319, 0.0, 1.012695], [10.474217, 1.487, 1.012695], [12.827317, 0.0, 1.026695], [5.59629, 1.487, 1.026695], [8.078397, 0.0, 1.236701], [15.309425, 1.487, 1.236701], [9.799576, 0.0, 3.430096], [2.568549, 1.487, 3.430096], [5.050656, 0.0, 3.640102], [12.281683, 1.487, 3.640102], [14.634783, 0.0, 3.654103], [7.403756, 1.487, 3.654103], [4.937594, 0.0, 0.028001], [12.168621, 1.487, 0.028001], [12.940379, 0.0, 4.638797], [5.709352, 1.487, 4.638797], [14.475598, 0.0, 1.796717], [7.244571, 1.487, 1.796717], [3.402375, 0.0, 2.870081], [10.633402, 1.487, 2.870081]]}, "structure_after_relaxing_A": {"symbols": ["O", "O", "O", "O", "O", "O", "O", "O", "O", "O", "O", "O", "In", "Al", "Al", "Al", "Al", "Ga", "Al", "Ga"], "cell": [[14.462054, 0.0, 0.0], [0.0, 2.974, 0.0], [3.390724, 0.0, 4.678965]], "positions": [[3.033031, -0.0, 1.111595], [10.554557, 1.487, 0.909297], [12.836913, 0.0, 0.96901], [5.636631, 1.487, 1.260519], [8.219824, 0.0, 1.175862], [15.176276, 1.487, 1.285346], [9.934702, 0.0, 3.341887], [2.52431, 1.487, 3.436613], [4.835729, -0.0, 3.786734], [12.397154, 1.487, 3.652101], [14.649964, 0.0, 3.617268], [7.188501, 1.487, 3.649003], [4.928789, -0.0, 0.023981], [12.205949, 1.487, -0.051061], [13.028962, 0.0, 4.626913], [5.498888, 1.487, 4.724507], [14.403669, -0.0, 1.815101], [7.350424, 1.487, 1.804674], [3.305229, -0.0, 2.900414], [10.818279, 1.487, 2.749889]]}}, {"material": "β-AlGaO₃", "is_an_ordered_model_of_an_alloy": true, "strains_along_the_cell_vectors_in_the_plane_percent": [0.0, 0.0], "principal_strains_in_the_plane_percent": [0.0, 0.0], "strain_along_the_growth_percent": -0.14, "mean_bonds_A": {"Al–O": 1.932, "Ga–O in tetrahedra": 1.842}, "electronic_permittivity_r2scan": 3.34, "share_of_exact_exchange": 0.299, "orbitals_of_the_edges_r2scan": {"valence": {"O 2p": 0.981, "Ga 4p": 0.007}, "conduction": {"O 2s": 0.309, "O 2p": 0.058, "Al 3s": 0.198, "Ga 4s": 0.426, "Ga 4p": 0.007}}, "gap_eV": {"r²SCAN": 3.95, "HSE06": 5.083, "dielectric-dependent hybrid": 6.335, "that hybrid with spin–orbit coupling": 6.335}, "structure_before_relaxing_A": {"symbols": ["O", "O", "O", "O", "O", "O", "O", "O", "O", "O", "O", "O", "Al", "Al", "Al", "Al", "Ga", "Ga", "Ga", "Ga"], "cell": [[14.462054, 0.0, 0.0], [0.0, 2.974, 0.0], [3.370981, 0.0, 4.613706]], "positions": [[3.233438, 0.0, 1.001174], [10.464465, 1.487, 1.001174], [12.817431, 0.0, 1.015015], [5.586404, 1.487, 1.015015], [8.066489, 0.0, 1.222632], [15.297516, 1.487, 1.222632], [9.766546, 0.0, 3.391074], [2.535519, 1.487, 3.391074], [5.015604, 0.0, 3.598691], [12.246631, 1.487, 3.598691], [14.599597, 0.0, 3.612532], [7.36857, 1.487, 3.612532], [4.937324, 0.0, 0.027682], [12.168351, 1.487, 0.027682], [12.895711, 0.0, 4.586024], [5.664684, 1.487, 4.586024], [14.458297, 0.0, 1.776277], [7.22727, 1.487, 1.776277], [3.374738, 0.0, 2.837429], [10.605765, 1.487, 2.837429]]}, "structure_after_relaxing_A": {"symbols": ["O", "O", "O", "O", "O", "O", "O", "O", "O", "O", "O", "O", "Al", "Al", "Al", "Al", "Ga", "Ga", "Ga", "Ga"], "cell": [[14.462054, 0.0, 0.0], [0.0, 2.974, 0.0], [3.391193, 0.0, 4.607455]], "positions": [[3.250216, -0.0, 0.974133], [10.481243, 1.487, 0.974133], [12.80004, -0.0, 0.975283], [5.569013, 1.487, 0.975283], [8.118379, -0.0, 1.18213], [15.349406, 1.487, 1.18213], [9.734869, 0.0, 3.425325], [2.503841, 1.487, 3.425325], [5.053207, -0.0, 3.632172], [12.284234, 1.487, 3.632172], [14.603032, -0.0, 3.633322], [7.372004, 1.487, 3.633322], [4.919969, -0.0, 0.009762], [12.150996, 1.487, 0.009762], [12.933278, -0.0, 4.597693], [5.702251, 1.487, 4.597693], [14.450998, -0.0, 1.769082], [7.21997, 1.487, 1.769082], [3.40225, -0.0, 2.838372], [10.633277, 1.487, 2.838372]]}}], "superlattice": {"thicknesses_A": {"β-Al₁.₂₅In₀.₂₅Ga₀.₅O₃": 14.0, "β-AlGaO₃": 13.8}, "atoms_held": [1, 4, 7, 10, 13, 16, 19, 22, 25, 28, 31, 34, 37, 40, 43, 46, 49, 52, 55, 58, 61, 64, 67, 70, 73, 76, 79, 82, 85, 88, 91, 94, 97, 100, 103, 106, 109, 112, 115, 118], "structure_before_relaxing_A": {"symbols": ["O", "O", "O", "O", "O", "O", "O", "O", "O", "O", "O", "O", "O", "O", "O", "O", "O", "O", "O", "O", "O", "O", "O", "O", "O", "O", "O", "O", "O", "O", "O", "O", "O", "O", "O", "O", "In", "In", "In", "Al", "Al", "Al", "Al", "Al", "Al", "Al", "Al", "Al", "Al", "Al", "Al", "Ga", "Ga", "Ga", "Al", "Al", "Al", "Ga", "Ga", "Ga", "O", "O", "O", "O", "O", "O", "O", "O", "O", "O", "O", "O", "O", "O", "O", "O", "O", "O", "O", "O", "O", "O", "O", "O", "O", "O", "O", "O", "O", "O", "O", "O", "O", "O", "O", "O", "Al", "Al", "Al", "Al", "Al", "Al", "Al", "Al", "Al", "Al", "Al", "Al", "Ga", "Ga", "Ga", "Ga", "Ga", "Ga", "Ga", "Ga", "Ga", "Ga", "Ga", "Ga"], "cell": [[14.462054, 0.0, 0.0], [0.0, 2.974, 0.0], [5.883697, 0.0, 27.85926]], "positions": [[3.033031, 0.0, 1.111595], [6.423755, 0.0, 5.79056], [9.814479, 0.0, 10.469525], [10.554557, 1.487, 0.909297], [13.945281, 1.487, 5.588262], [2.873951, 1.487, 10.267227], [12.836913, 0.0, 0.96901], [1.765583, 0.0, 5.647975], [5.156307, 0.0, 10.32694], [5.636631, 1.487, 1.260519], [9.027355, 1.487, 5.939484], [12.418079, 1.487, 10.618449], [8.219824, 0.0, 1.175862], [11.610548, 0.0, 5.854827], [15.001272, 0.0, 10.533792], [0.714222, 1.487, 1.285346], [4.104946, 1.487, 5.964311], [7.49567, 1.487, 10.643276], [9.934702, 0.0, 3.341887], [13.325426, 0.0, 8.020852], [16.71615, 0.0, 12.699817], [2.52431, 1.487, 3.436613], [5.915034, 1.487, 8.115578], [9.305758, 1.487, 12.794543], [4.835729, 0.0, 3.786734], [8.226453, 0.0, 8.465699], [11.617177, 0.0, 13.144664], [12.397154, 1.487, 3.652101], [15.787878, 1.487, 8.331066], [4.716548, 1.487, 13.010031], [14.649964, 0.0, 3.617268], [3.578634, 0.0, 8.296233], [6.969358, 0.0, 12.975198], [7.188501, 1.487, 3.649003], [10.579225, 1.487, 8.327968], [13.969949, 1.487, 13.006933], [4.928789, 0.0, 0.023981], [8.319513, 0.0, 4.702946], [11.710237, 0.0, 9.381911], [18.089646, 1.487, 27.808199], [1.134619, 1.487, 4.627904], [4.525343, 1.487, 9.306869], [13.028962, 0.0, 4.626913], [16.419686, 0.0, 9.305878], [5.348356, 0.0, 13.984843], [5.498888, 1.487, 4.724507], [8.889612, 1.487, 9.403472], [12.280336, 1.487, 14.082437], [14.403669, 0.0, 1.815101], [3.332339, 0.0, 6.494066], [6.723063, 0.0, 11.173031], [7.350424, 1.487, 1.804674], [10.741148, 1.487, 6.483639], [14.131872, 1.487, 11.162604], [3.305229, 0.0, 2.900414], [6.695953, 0.0, 7.579379], [10.086677, 0.0, 12.258344], [10.818279, 1.487, 2.749889], [14.209003, 1.487, 7.428854], [3.137673, 1.487, 12.107819], [13.422388, 0.0, 15.011028], [16.813581, 0.0, 19.618483], [5.74272, 0.0, 24.225938], [6.191361, 1.487, 15.011028], [9.582554, 1.487, 19.618483], [12.973747, 1.487, 24.225938], [8.510158, 0.0, 15.012178], [11.901351, 0.0, 19.619633], [15.292544, 0.0, 24.227088], [15.741185, 1.487, 15.012178], [4.670324, 1.487, 19.619633], [8.061517, 1.487, 24.227088], [3.828497, 0.0, 15.219025], [7.21969, 0.0, 19.82648], [10.610883, 0.0, 24.433935], [11.059524, 1.487, 15.219025], [14.450717, 1.487, 19.82648], [17.84191, 1.487, 24.433935], [5.444987, 0.0, 17.46222], [8.83618, 0.0, 22.069675], [12.227373, 0.0, 26.67713], [12.676013, 1.487, 17.46222], [16.067206, 1.487, 22.069675], [19.458399, 1.487, 26.67713], [15.225379, 0.0, 17.669067], [18.616572, 0.0, 22.276522], [7.545711, 0.0, 26.883977], [7.994352, 1.487, 17.669067], [11.385545, 1.487, 22.276522], [14.776738, 1.487, 26.883977], [10.31315, 0.0, 17.670217], [13.704343, 0.0, 22.277672], [17.095536, 0.0, 26.885127], [17.544176, 1.487, 17.670217], [6.473315, 1.487, 22.277672], [9.864508, 1.487, 26.885127], [15.092141, 0.0, 14.046657], [4.02128, 0.0, 18.654112], [7.412473, 0.0, 23.261567], [7.861114, 1.487, 14.046657], [11.252307, 1.487, 18.654112], [14.6435, 1.487, 23.261567], [8.643396, 0.0, 18.634588], [12.034589, 0.0, 23.242043], [15.425782, 0.0, 27.849498], [15.874423, 1.487, 18.634588], [19.265616, 1.487, 23.242043], [8.194755, 1.487, 27.849498], [10.161116, 0.0, 15.805977], [13.552309, 0.0, 20.413432], [16.943502, 0.0, 25.020887], [17.392142, 1.487, 15.805977], [6.321281, 1.487, 20.413432], [9.712474, 1.487, 25.020887], [13.574422, 0.0, 16.875267], [16.965615, 0.0, 21.482722], [5.894754, 0.0, 26.090177], [6.343395, 1.487, 16.875267], [9.734588, 1.487, 21.482722], [13.125781, 1.487, 26.090177]]}, "structure_after_relaxing_A": {"symbols": ["O", "O", "O", "O", "O", "O", "O", "O", "O", "O", "O", "O", "O", "O", "O", "O", "O", "O", "O", "O", "O", "O", "O", "O", "O", "O", "O", "O", "O", "O", "O", "O", "O", "O", "O", "O", "In", "In", "In", "Al", "Al", "Al", "Al", "Al", "Al", "Al", "Al", "Al", "Al", "Al", "Al", "Ga", "Ga", "Ga", "Al", "Al", "Al", "Ga", "Ga", "Ga", "O", "O", "O", "O", "O", "O", "O", "O", "O", "O", "O", "O", "O", "O", "O", "O", "O", "O", "O", "O", "O", "O", "O", "O", "O", "O", "O", "O", "O", "O", "O", "O", "O", "O", "O", "O", "Al", "Al", "Al", "Al", "Al", "Al", "Al", "Al", "Al", "Al", "Al", "Al", "Ga", "Ga", "Ga", "Ga", "Ga", "Ga", "Ga", "Ga", "Ga", "Ga", "Ga", "Ga"], "cell": [[14.462054, 0.0, 0.0], [0.0, 2.974, 0.0], [5.883697, 0.0, 27.85926]], "positions": [[3.049546, -0.0, 1.143589], [6.423755, 0.0, 5.79056], [9.823502, -0.0, 10.475776], [10.558445, 1.487, 0.960109], [13.945281, 1.487, 5.588262], [2.862991, 1.487, 10.314321], [12.848398, -0.0, 1.018263], [1.765583, 0.0, 5.647975], [5.170133, 0.0, 10.309942], [5.618909, 1.487, 1.262994], [9.027355, 1.487, 5.939484], [12.461493, 1.487, 10.624611], [8.215767, -0.0, 1.213851], [11.610548, 0.0, 5.854827], [15.004747, 0.0, 10.512409], [0.72495, 1.487, 1.28951], [4.104946, 1.487, 5.964311], [7.505664, 1.487, 10.657712], [9.942232, -0.0, 3.371272], [13.325426, 0.0, 8.020852], [16.507337, -0.0, 12.794568], [2.529233, 1.487, 3.443485], [5.915034, 1.487, 8.115578], [9.308689, 1.487, 12.814251], [4.848023, -0.0, 3.798172], [8.226453, 0.0, 8.465699], [11.700103, 0.0, 13.057549], [12.412129, 1.487, 3.663169], [15.787878, 1.487, 8.331066], [4.593681, 1.487, 13.016031], [14.660704, -0.0, 3.62568], [3.578634, 0.0, 8.296233], [6.897755, -0.0, 12.977536], [7.18404, 1.487, 3.658169], [10.579225, 1.487, 8.327968], [14.157848, 1.487, 13.046937], [4.925522, 0.0, 0.012847], [8.319513, 0.0, 4.702946], [11.724314, -0.0, 9.399953], [18.094923, 1.487, 27.876607], [1.134619, 1.487, 4.627904], [4.527035, 1.487, 9.331559], [13.034191, -0.0, 4.641795], [16.419686, 0.0, 9.305878], [5.252203, -0.0, 13.984246], [5.507759, 1.487, 4.740731], [8.889612, 1.487, 9.403472], [12.419264, 1.487, 13.967416], [14.419749, -0.0, 1.836376], [3.332339, 0.0, 6.494066], [6.716798, 0.0, 11.166684], [7.32913, 1.487, 1.817493], [10.741148, 1.487, 6.483639], [14.176335, 1.487, 11.189873], [3.321136, -0.0, 2.928813], [6.695953, 0.0, 7.579379], [10.101078, -0.0, 12.266264], [10.823008, 1.487, 2.793055], [14.209003, 1.487, 7.428854], [2.957903, 1.487, 12.194366], [13.404854, 0.0, 14.973994], [16.813581, 0.0, 19.618483], [5.734823, 0.0, 24.218004], [6.188161, 1.487, 14.967599], [9.582554, 1.487, 19.618483], [12.984787, 1.487, 24.180847], [8.498367, 0.0, 14.960061], [11.901351, 0.0, 19.619633], [15.277764, -0.0, 24.24584], [15.750899, 1.487, 14.99065], [4.670324, 1.487, 19.619633], [8.032166, 1.487, 24.215241], [3.833167, 0.0, 15.191056], [7.21969, 0.0, 19.82648], [10.616333, -0.0, 24.460177], [11.049256, 1.487, 15.234284], [14.450717, 1.487, 19.82648], [17.828939, 1.487, 24.418468], [5.443981, 0.0, 17.445198], [8.83618, 0.0, 22.069675], [12.451905, 0.0, 26.588616], [12.676882, 1.487, 17.460686], [16.067206, 1.487, 22.069675], [19.444067, 1.487, 26.64996], [15.21047, 0.0, 17.657324], [18.616572, 0.0, 22.276522], [7.431732, -0.0, 26.996497], [7.98407, 1.487, 17.658008], [11.385545, 1.487, 22.276522], [14.906911, 1.487, 26.886448], [10.302828, -0.0, 17.666028], [13.704343, 0.0, 22.277672], [17.164772, 0.0, 26.886392], [17.541326, 1.487, 17.660389], [6.473315, 1.487, 22.277672], [9.654497, 1.487, 26.840473], [15.085234, 0.0, 14.035248], [4.02128, 0.0, 18.654112], [7.395612, 0.0, 23.242563], [7.855485, 1.487, 13.978852], [11.252307, 1.487, 18.654112], [14.642702, 1.487, 23.233351], [8.639833, 0.0, 18.621425], [12.034589, 0.0, 23.242043], [15.523215, 0.0, 27.860734], [15.86358, 1.487, 18.61579], [19.265616, 1.487, 23.242043], [8.040642, 1.487, 27.967612], [10.139733, 0.0, 15.790911], [13.552309, 0.0, 20.413432], [16.946718, -0.0, 25.031522], [17.401228, 1.487, 15.788504], [6.321281, 1.487, 20.413432], [9.67715, 1.487, 24.985612], [13.557002, 0.0, 16.840196], [16.965615, 0.0, 21.482722], [5.869495, -0.0, 26.078293], [6.339452, 1.487, 16.838472], [9.734588, 1.487, 21.482722], [13.321502, 1.487, 26.001319]]}}, "run_times": ["r²SCAN relaxation of a strained layer in the DFT code (20 atoms): 33 s on 16 vCPUs (AMD EPYC).", "r²SCAN bands and permittivity of a strained layer in the DFT code (20 atoms): 64 s on 16 vCPUs (Intel Xeon).", "r²SCAN, HSE06, dielectric-dependent hybrid and spin–orbit levels of a strained layer in the DFT code (20 atoms): 37 s on 16 vCPUs (AMD EPYC).", "r²SCAN relaxation of a strained layer in the DFT code (20 atoms): 27 s on 16 vCPUs (Intel Xeon).", "r²SCAN bands and permittivity of a strained layer in the DFT code (20 atoms): 112 s on 16 vCPUs (AMD EPYC).", "r²SCAN, HSE06, dielectric-dependent hybrid and spin–orbit levels of a strained layer in the DFT code (20 atoms): 102 s on 16 vCPUs (AMD EPYC).", "r²SCAN relaxation of the superlattice (120 atoms): 137 s on 16 vCPUs (Intel Xeon)."]}